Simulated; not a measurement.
{"formula": "CsGeB3O7", "space_group": "Pna2_1", "property": "relaxed structure and ground state", "method": {"name": "vdW-DF2", "program": "VASP 6.6.1", "in_general": "The crystal is relaxed with density functional theory in VASP, a plane-wave PAW code, using vdW-DF2, a nonlocal van der Waals functional, with spin. DFT starts from a learned potential's guess (PET-MAD or PET-OMat) where that lies near the starting structure, and from the starting structure too where the guess goes far. A few collinear magnetic orders are tried wherever a moment survives, and the relaxation keeps the starting symmetry unless such an order lowers it. All this is at 0 K, for perfectly ordered crystals, without zero-point energy, spin–orbit coupling or a Hubbard U. VASP gives the energies, forces and stresses, and our own optimiser moves the atoms and the cell, with the stress corrected for the finite cutoff."}, "structure": {"cell": {"a": 9.751, "b": 10.011, "c": 7.144}, "sites": [["Cs", "4a", 0.0021, 0.1714, 0], ["Ge", "4a", 0.2284, 0.3914, 0.4894], ["B", "4a", 0.0407, 0.7185, 0.9559], ["B", "4a", 0.1534, 0.5675, 0.1929], ["B", "4a", 0.175, 0.512, 0.8636], ["O", "4a", 0.0742, 0.6748, 0.1492], ["O", "4a", 0.094, 0.6168, 0.8157], ["O", "4a", 0.1013, 0.852, 0.9171], ["O", "4a", 0.1094, 0.2626, 0.4326], ["O", "4a", 0.1876, 0.5506, 0.38], ["O", "4a", 0.2018, 0.4809, 0.0541], ["O", "4a", 0.2383, 0.4254, 0.7396]], "relaxed_in": "vdW-DF2", "starting_structure": "a measured one from the Crystallography Open Database", "before_relaxation": {"space_group": "Pna2_1", "cell": {"a": 9.542, "b": 9.823, "c": 7.009}, "sites": [["Cs", "4a", 0.0035, 0.173, 0], ["Ge", "4a", 0.2301, 0.3904, 0.4883], ["B", "4a", 0.0394, 0.7178, 0.9548], ["B", "4a", 0.1524, 0.5646, 0.1914], ["B", "4a", 0.1749, 0.5109, 0.8611], ["O", "4a", 0.0742, 0.6744, 0.1482], ["O", "4a", 0.0919, 0.6163, 0.8131], ["O", "4a", 0.1014, 0.8522, 0.9145], ["O", "4a", 0.1125, 0.2635, 0.432], ["O", "4a", 0.1875, 0.5469, 0.3796], ["O", "4a", 0.2008, 0.4781, 0.0514], ["O", "4a", 0.2386, 0.4247, 0.7342]]}}, "values": {"volume_Å3_per_atom": 14.53, "density_g_per_cm3": 3.33, "formation_energy_eV_per_atom": -2.39, "band_gap_eV": 4.09, "least_direct_gap_eV": 4.09, "magnetic_order": "none"}, "measured": ["Measured at an unlisted temperature: a = 9.542 Å, b = 9.823 Å and c = 7.009 Å (Kong et al., Inorganic Chemistry, 2008; COD 4306484). The relaxed volume is 6.2% larger. In the measured cell, the relaxed fractional coordinates put every atom within 0.04 Å of its measured place."], "notes_on_the_results": {"notes": ["Relaxed CsGeB₃O₇: space group Pna2_1, 48 atoms in the primitive cell, 14.53 Å³ per atom, 3.33 g/cm³", "Neighbours: Cs has 12 O at 3.03 to 3.92 Å and 1 Ge at 3.84 Å [2 more O at 4.28 to 4.29 Å]. Ge has 4 O (2 at 1.78 and 2 at 1.82 Å) [GeO₄ tetrahedron, angles 106 to 113°]. B1 has 4 O (2 at 1.48, 1 at 1.49 and 1 at 1.52 Å). B2 and B3 have 3 O at 1.36 to 1.42 Å. O1 and O2 have 2 B at 1.36 to 1.52 Å (123 to 125° apart) and 1 Cs at 3.03 to 3.23 Å. O3 and O5 have 1 B at 1.39 to 1.49 Å, 1 Ge at 1.78 to 1.82 Å (B–O–Ge 121 to 125°) and 2 Cs at 3.15 to 3.45 Å. O4 has 1 B at 1.48 Å, 1 Ge at 1.78 Å (B–O–Ge 122°) and 1 Cs at 3.39 Å. O6 has 2 B at 1.40 and 1.42 Å (119° apart) and 2 Cs at 3.32 and 3.68 Å. O7 has 1 B at 1.38 Å, 1 Ge at 1.82 Å (B–O–Ge 136°) and 3 Cs (1 at 3.32, 1 at 3.90 and 1 at 3.92 Å). The shortest Cs–B distance is 3.46 Å.", "Formation energy: −2.390 eV per atom, from bcc Cs (space group Im-3m), Ge (space group Fd-3m), α-rhombohedral B (space group R-3m) and O₂ molecules.", "Magnetism: no moments survive from a start with parallel spins.", "Band gap (vdW-DF2): 4.09 eV, direct, at Γ."]}, "run_times": {"this_calculation": ["The learned potential PET-MAD, first guess at the structure, which DFT may not use (48 atoms): 22 s on 4 vCPUs (AMD EPYC).", "VASP, vdW-DF2 single point, 2 runs (48 atoms): 3.7 min (8 k-points, spin-polarised, light settings) and 6.5 min (45 k-points) on 32 vCPUs.", "The learned potential PET-OMat, finite-difference Hessian to precondition DFT's relaxation (48 atoms): 14 s on 4 vCPUs (AMD EPYC).", "VASP, vdW-DF2 relaxation (48 atoms, 8 k-points, 5 steps): 12 min on 32 vCPUs (AMD EPYC).", "VASP, vdW-DF2 single point with band energies (48 atoms, 16 k-points, bands at 51 k-points): 14 min on 32 vCPUs (AMD EPYC).", "Together these used 19 vCPU-hours."]}}